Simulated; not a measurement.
{"formula": "CaGa2", "space_group": "P6_3/mmc", "property": "surface energy and work function", "of": {"face": "(1 0 -1 0)", "termination": "half a plane of Ca, with Ga at 1.28 Å beneath it as cut"}, "method": {"name": "r²SCAN on a slab", "program": "dft", "known_error": "In our r²SCAN tests, work functions were 0.2 eV too low on average and up to 0.7 (37 faces of 16 crystals), and five elements' mean surface energies within 21% of measurement; compounds' are untested."}, "notes": ["The surface stress is rough: in our test on one face of a metal, it went from 0.8 to 1.9 N/m with the mesh and the thickness.", "The cut leaves half of one plane on each side, and a face that ends in a whole plane can have very different values.", "The cut breaks 36.7 Ca–Ga (2.98 to 3.35 Å), 6.1 Ca–Ca (3.68 Å) and 6.1 Ga–Ga (2.64 Å) bonds per nm², for the two new faces together.", "The slab is bare and stoichiometric. A learned potential (PET-OMat) chose its cut and starting positions, from which r²SCAN relaxed it, with its middle held. A reconstruction may have been missed, and no other thickness was tried."], "values": {"surface_energy_J_per_m2": 1.25, "work_function_eV": 3.08, "tensile_surface_stress_averaged_over_directions_N_per_m": 1.9, "outer_atoms_move_out_from_slab_middle_A": {"Ca": -0.26}}, "structure": {"cell": {"a": 4.443, "c": 7.363}, "sites": [["Ca", "2b", 0, 0, 0.25], ["Ga", "4f", "1/3", "2/3", 0.0433]], "relaxed_in": "r²SCAN", "starting_structure": "a calculated one from the Materials Project", "slab": {"atoms": 24, "thickness_A": 15.4, "surface_cell": {"a": 4.44, "b": 7.36, "gamma": 90.0}}}, "ground_state": {"method": "r²SCAN", "program": "dft", "energy_above_hull_meV_per_atom": 0, "magnetic_order": "none"}, "notes_on_the_results": {"notes": ["Relaxing forms new Ga–Ga bonds of 2.88 Å in place of severed ones.", "Another cut of this face gives 1.25 J/m², as the mean of its two sides."]}, "run_times": {"this_property": ["The learned potential PET-OMat, first guess at the structure, which DFT may not use (6 atoms): 6 s on 4 vCPUs (AMD EPYC).", "The learned potential PET-OMat, screening and relaxations of candidate slabs, 3 runs (at most 112 atoms): from 42 s (1 face) to 6.2 min (12 faces) on 16 vCPUs (AMD EPYC), summing to 7.7 min.", "r²SCAN relaxation in a fixed cell (12 atoms, 81 k-points, cell with vacuum, 5 steps): 32 s on 4 vCPUs (Intel Xeon 6975P-C).", "r²SCAN relaxation in a fixed cell, 2 runs (24 atoms, 45 k-points, cell with vacuum, 4 steps): 30 to 40 s each on 16 vCPUs (Intel Xeon).", "r²SCAN relaxation in a fixed cell (30 atoms, 36 k-points, cell with vacuum, 5 steps): 5 s on one H100 GPU.", "r²SCAN single point, 5 runs: from 13 s (6 atoms, 1,521 k-points) to 2.7 min (30 atoms, 78 k-points, cell with vacuum) on 4 vCPUs, summing to 6.4 min.", "r²SCAN single point, 2 runs (24 atoms, 104 k-points, cell with vacuum): 20 to 73 s each on 16 vCPUs.", "Together these used 3.2 vCPU-hours and 5 s of an H100.", "These runs were for 4 cuts of its faces together."]}}